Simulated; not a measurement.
{"what": "The least recoil energy that knocks Zn off a surface, as in sputtering and in the ion step of plasma atomic layer etching", "surface": "bare wurtzite ZnO(10-10), then modified (O replaced by 2 F: 1 in the cell, or 0.7 per nm²)", "kick": "It's given to the Zn atom, along the outward normal.", "series": "Other records change the material, its ending, the modifier, its coverage, the kicked atoms or the angle.", "method": "Born–Oppenheimer molecular dynamics in plane-wave PAW DFT, with r²SCAN in VASP, a cutoff of 400 eV and no dipole correction. It has Γ alone, Gaussian smearing of 0.08 eV, whose free energy it follows, and the PAW files F, O and Zn.", "search": "The kicked atoms are given one common velocity, and the rest start still, at 0 K. Velocity Verlet moves them on VASP's forces, with no thermostat and a time step that keeps each move under about 0.1 Å. As bonds stretch, the electrons are solved again from spin-polarised starts, and a lower state is taken. A trial near the threshold then goes back to about where that state became the lower. The energy that it still gains is added to the outward motion of the kicked atoms and their ligands. A trial ends once the leading atom has turned back, or has come clear, with whatever it carries, by 2.5 Å more than the covalent radii's sum and at least 4 Å, or by 0.8 Å less once it's over the whole slab and pulled by under 0.2 eV/Å. One that does neither in 1.6 ps or 700 steps, or that nears the slab's next image, counts as not leaving. One that is clear counts as leaving if it has energy to spare. That is its kinetic energy along the normal, less the binding that remains and the numerical drift of the total energy, of which a hot molecule, or one with atoms that weren't kicked, is charged only its rise's share. The binding comes from the slab and the fragment calculated apart, each neutral and as it stands. Kicks are tried until one that takes it off and one that doesn't lie within 6%. That assumes that a stronger kick never does less, which can fail where the atom runs into others or can take them with it. Where that seemed likely, a weaker kick was tried too.", "limits": "This is one site and one direction, and counts only the first flight. What leaves is taken to be neutral, and the electrons stay in their lowest state that was found. Their total spin is free to change, which a real flight may be too quick for, and would then cost more. There are no vibrations, which would spread the threshold, and no spin–orbit coupling, which would lower it for a heavy open-shell atom. It isn't the ion energy at which sputtering begins, since an ion passes on only part of its energy, and that has to be turned outwards.", "check_against_measurements": "Three thresholds in r²SCAN were checked against electron-beam damage. A threshold's largest part is the energy to free an atom, which was checked by 24 elements' cohesive energies, without zero-point or spin–orbit terms. In r²SCAN those are a mean of 0.36 eV (6%) off, and the differences between elements 0.51 eV (25%), of which 94% have the right sign. The three thresholds meet the marks that were set beforehand, and those differences miss theirs, of 20%. Neither check has a surface of this sort, so it's unchecked.", "slab": "Zn₆₄F₂O₆₃, over 134 Å². The slab was cut from the bulk crystal, with 4 bilayers, of which the lowest 2 are held. Its back is bare and relaxed. The modified layer is the lowest, in r²SCAN+rVV10 in our DFT code, of those that learned potentials proposed after 6,170 trial structures. A plasma leaves a layer that is less ordered, and often thicker. Its lattice is r²SCAN+rVV10's, from our DFT code. Its free atoms were relaxed in r²SCAN in VASP, to a largest force of 0.03 eV/Å.", "threshold_in_r²SCAN": {"eV": 8.98, "between_eV": [8.962, 9.324], "found": "where the spare energy vanishes, by interpolation", "the_Zn_leaves_just_above_it_as": "ZnF"}, "the_kicked_atoms": {"about": "In r²SCAN, before the kick. Bonds are judged by distance, up to 1.25 times the covalent radii's sum, but none is counted between a compound's cations, and only one for an H on a non-metal. Bader's charges scatter by about 0.1 e between like atoms.", "kicked_mass_Da": 65.4, "depth_of_the_Zn_under_the_highest_atom_Å": 1.36, "bonds_to_the_rest_Å": {"Zn–O": [1.93, 1.96], "Zn–F": [1.91, 2.1]}, "in_the_way": "Going straight, a kicked Zn would pass 1.34 Å from F 128. They're 1.91 Å apart at rest, and their covalent radii sum to 1.79. That atom is carried off too.", "Bader_charges_e": {"the_kicked_Zn": 1.36, "mean_of_the_atoms_that_hold_it": {"F": -0.76, "O": -1.26}}, "the_slab's_gap_on_these_k_points_eV": 1.26}, "frozen_removal_energy": {"about": "The energy to take the kicked atoms far away with every atom frozen, theirs and the slab's, as single points on the r²SCAN structure. The slab and the free atoms are each neutral, and each the lowest that a few starting spins led to. The other methods start from r²SCAN's electronic states, and only rVV10 has long-range dispersion. Nothing relaxes, so it's more than a desorption energy.", "eV": {"r²SCAN": 7.66, "r²SCAN+rVV10": 7.87, "PBEsol": 7.13, "RPBE": 5.64, "HSE06": 8.18}, "the_methods": "agree that it costs energy", "spread_eV": 2.54, "spread_%_of_r²SCAN's": 33.2, "moments_in_r²SCAN_μB": {"free Zn": 0, "the slab that is left": 1.85}}, "trials_in_r²SCAN": [{"kick_eV": 8.962, "outcome": "ZnF comes clear, but would fall back", "after_fs": 233, "steps_calculated": 88, "highest_rise_Å": 4.59, "binding_that_remains_eV": 0.08, "spare_eV": -0.02, "gained_by_changes_of_spin_state_eV": 0.02, "drift_of_the_total_energy_%_of_the_kick": 3.4}, {"kick_eV": 9.324, "outcome": "ZnF leaves", "after_fs": 175, "steps_calculated": 69, "highest_rise_Å": 4.38, "kinetic_energy_along_the_normal_eV": 0.67, "binding_that_remains_eV": 0.14, "spare_eV": 0.39, "gained_by_changes_of_spin_state_eV": 0.03, "drift_of_the_total_energy_%_of_the_kick": 2.2}, {"kick_eV": 9.837, "outcome": "ZnF leaves", "after_fs": 162, "steps_calculated": 67, "highest_rise_Å": 4.68, "kinetic_energy_along_the_normal_eV": 1.21, "binding_that_remains_eV": 0.09, "spare_eV": 0.93, "gained_by_changes_of_spin_state_eV": 0.01, "drift_of_the_total_energy_%_of_the_kick": 2.5}, {"kick_eV": 11.02, "outcome": "ZnF leaves", "after_fs": 134, "steps_calculated": 59, "highest_rise_Å": 4.63, "kinetic_energy_along_the_normal_eV": 2.03, "binding_that_remains_eV": 0.03, "spare_eV": 1.85, "gained_by_changes_of_spin_state_eV": 0.04, "drift_of_the_total_energy_%_of_the_kick": 1.5}], "the_slowest_flight_that_left": {"about": "In r²SCAN, after the kick of 9.324 eV. The rise, the kinetic energy and the pull are along the normal, for the centre of mass of the kicked atoms with any ligands that hung on them, less any that have broken away. Their moment is that within the PAW spheres, which hold only part of it.", "columns": ["fs", "rise_Å", "kinetic_energy_eV", "the_cell's_potential_energy_eV", "pull_back_eV_per_Å", "moment_μB"], "rows": [[10.09, 0.51, 7.68, 1.38, 5.96, 0.0], [22.37, 1.04, 5.0, 2.43, 3.74, 0.0], [37.25, 1.55, 3.34, 4.78, 2.77, 0.0], [54.99, 2.06, 2.33, 6.29, 1.38, 0.28], [72.99, 2.5, 1.87, 6.48, 0.84, 0.36], [96.99, 3.05, 1.85, 6.65, -1.8, 0.35], [117.8, 3.55, 1.71, 6.22, 1.74, 0.36], [144.04, 4.04, 0.82, 6.94, 1.87, 0.32]], "hardest_pull_eV_per_Å": 6.1, "at_a_rise_of_Å": 0.6, "as_ZnF_comes_clear": {"angle_from_the_normal_deg": 15, "kinetic_energy_of_its_sideways_motion_eV": 0.05, "kinetic_energy_of_its_rotation_and_vibration_eV": 1.13, "kinetic_energy_of_the_slab_eV": 1.13, "largest_move_of_an_atom_of_the_slab_Å": 1.05}}, "least_energy_of_a_particle_that_could_give_the_kick": {"about": "By the kinematics of one elastic head-on collision, from the r²SCAN threshold. They hold only for one direct hit from behind the atom, as by an electron that has crossed a thin foil, and aren't thresholds for a plasma's ions.", "an_ion_eV": {"He": 41.3, "Ne": 12.5, "Ar": 9.54, "Kr": 9.12, "Xe": 10.1}, "an_electron_keV": 220.0}, "tests_of_the_method": {"The frozen removal energy in r²SCAN on a shifted 2×2 mesh": {"eV": 7.77, "difference_eV": 0.12, "difference_%": 1.5}}, "structure": {"about": "In Å, with atoms counted from 0.", "cell": [[12.903, 0.0, 0.0], [0.0, 10.392, 0.0], [0.0, 0.0, 24.7]], "symbols": ["Zn", "Zn", "Zn", "Zn", "Zn", "Zn", "Zn", "Zn", "O", "O", "O", "O", "O", "O", "O", "O", "Zn", "Zn", "Zn", "Zn", "Zn", "Zn", "Zn", "Zn", "O", "O", "O", "O", "O", "O", "O", "O", "Zn", "Zn", "Zn", "Zn", "Zn", "Zn", "Zn", "Zn", "O", "O", "O", "O", "O", "O", "O", "O", "Zn", "Zn", "Zn", "Zn", "Zn", "Zn", "Zn", "Zn", "O", "O", "O", "O", "O", "O", "O", "O", "Zn", "Zn", "Zn", "Zn", "Zn", "Zn", "Zn", "Zn", "O", "O", "O", "O", "O", "O", "O", "O", "Zn", "Zn", "Zn", "Zn", "Zn", "Zn", "Zn", "Zn", "O", "O", "O", "O", "O", "O", "O", "O", "Zn", "Zn", "Zn", "Zn", "Zn", "Zn", "Zn", "Zn", "O", "O", "O", "O", "O", "O", "O", "Zn", "Zn", "Zn", "Zn", "Zn", "Zn", "Zn", "Zn", "O", "O", "O", "O", "O", "O", "O", "O", "F", "F"], "positions": [[1.607, 5.359, 2.344], [1.607, 0.163, 2.344], [4.833, 5.359, 2.344], [4.833, 0.163, 2.344], [8.059, 5.359, 2.344], [8.059, 0.163, 2.344], [11.284, 5.359, 2.344], [11.284, 0.163, 2.344], [1.611, 1.972, 2.0], [1.611, 7.168, 2.0], [4.837, 1.972, 2.0], [4.837, 7.168, 2.0], [8.062, 1.972, 2.0], [8.062, 7.168, 2.0], [11.288, 1.972, 2.0], [11.288, 7.168, 2.0], [12.901, 2.578, 2.815], [12.901, 7.774, 2.815], [3.224, 2.578, 2.815], [3.224, 7.774, 2.815], [6.45, 2.578, 2.815], [6.45, 7.774, 2.815], [9.676, 2.578, 2.815], [9.676, 7.774, 2.815], [12.897, 4.541, 2.964], [12.897, 9.737, 2.964], [3.22, 4.541, 2.964], [3.22, 9.737, 2.964], [6.446, 4.541, 2.964], [6.446, 9.737, 2.964], [9.672, 4.541, 2.964], [9.672, 9.737, 2.964], [-0.001, 5.179, 4.878], [-0.001, 10.376, 4.878], [3.225, 5.179, 4.878], [3.225, 10.376, 4.878], [6.45, 5.179, 4.878], [6.45, 10.376, 4.878], [9.676, 5.179, 4.878], [9.676, 10.376, 4.878], [0.003, 1.941, 4.765], [0.003, 7.137, 4.765], [3.228, 1.941, 4.765], [3.228, 7.137, 4.765], [6.454, 1.941, 4.765], [6.454, 7.137, 4.765], [9.68, 1.941, 4.765], [9.68, 7.137, 4.765], [1.616, 2.556, 5.675], [1.616, 7.752, 5.675], [4.841, 2.556, 5.675], [4.841, 7.752, 5.675], [8.067, 2.556, 5.675], [8.067, 7.752, 5.675], [11.293, 2.556, 5.675], [11.293, 7.752, 5.675], [1.612, 4.53, 5.758], [1.612, 9.726, 5.758], [4.838, 4.53, 5.758], [4.838, 9.726, 5.758], [8.064, 4.53, 5.758], [8.064, 9.726, 5.758], [11.289, 4.53, 5.758], [11.289, 9.726, 5.758], [1.604, 5.13, 7.638], [1.611, 10.379, 7.641], [4.833, 5.178, 7.622], [4.85, 10.353, 7.653], [8.105, 5.134, 7.641], [8.073, 10.331, 7.66], [11.287, 5.119, 7.668], [11.281, 10.368, 7.656], [1.628, 1.963, 7.605], [1.617, 7.116, 7.572], [4.806, 1.929, 7.552], [4.831, 7.142, 7.571], [8.081, 1.911, 7.545], [8.074, 7.113, 7.574], [11.257, 1.953, 7.608], [11.29, 7.108, 7.572], [-0.013, 2.564, 8.497], [-0.003, 7.781, 8.454], [3.254, 2.568, 8.545], [3.221, 7.792, 8.456], [6.451, 2.569, 8.414], [6.459, 7.744, 8.477], [9.611, 2.532, 8.59], [9.683, 7.767, 8.486], [0.013, 4.529, 8.594], [0.004, 9.743, 8.571], [3.237, 4.538, 8.563], [3.22, 9.75, 8.573], [6.443, 4.544, 8.511], [6.454, 9.691, 8.551], [9.681, 4.503, 8.601], [9.686, 9.731, 8.606], [12.901, 5.136, 10.55], [-0.005, 10.357, 10.535], [3.111, 5.174, 10.424], [3.227, 10.385, 10.507], [6.561, 5.105, 10.387], [6.531, 10.376, 10.487], [9.672, 5.09, 10.574], [9.673, 10.365, 10.592], [-0.022, 1.939, 10.434], [12.922, 7.11, 10.381], [3.289, 1.993, 10.506], [6.462, 1.914, 10.217], [6.409, 7.064, 10.401], [9.549, 1.941, 10.535], [9.683, 7.069, 10.391], [1.606, 2.705, 11.095], [1.615, 7.945, 11.029], [4.959, 2.355, 11.401], [4.848, 8.002, 11.009], [7.858, 2.647, 11.412], [8.058, 7.853, 11.036], [11.211, 2.703, 11.07], [11.287, 7.905, 11.013], [1.63, 4.541, 11.402], [4.868, 9.818, 11.321], [8.067, 9.669, 11.366], [11.306, 4.527, 11.391], [11.301, 9.722, 11.37], [3.248, 7.12, 10.399], [8.042, 4.534, 11.381], [1.628, 9.765, 11.351], [4.824, 4.436, 11.184], [6.294, 2.392, 12.764]], "held_atoms": [0, 1, 2, 3, 4, 5, 6, 7, 8, 9, 10, 11, 12, 13, 14, 15, 16, 17, 18, 19, 20, 21, 22, 23, 24, 25, 26, 27, 28, 29, 30, 31, 32, 33, 34, 35, 36, 37, 38, 39, 40, 41, 42, 43, 44, 45, 46, 47, 48, 49, 50, 51, 52, 53, 54, 55, 56, 57, 58, 59, 60, 61, 62, 63], "kicked_atoms": [113], "direction_of_the_kick": [0, 0, 1], "moves_of_over_0.2_Å_by_the_end_of_the_trial_at_9.324_eV": {"Zn 84": [0.0, -0.12, 0.21], "O 90": [0.05, -0.18, 0.2], "O 92": [-0.05, -0.11, 0.19], "Zn 98": [0.04, -0.13, 0.22], "Zn 99": [0.11, 0.0, 0.36], "Zn 100": [-0.04, -0.08, 0.25], "Zn 101": [-0.17, 0.02, 0.33], "O 106": [-0.21, -0.16, 0.19], "O 107": [0.29, -0.13, 0.2], "Zn 113": [0.18, -0.05, 4.38], "Zn 114": [-0.01, -0.39, 0.03], "O 120": [-0.07, -0.39, 0.06], "O 125": [0.04, 0.03, 0.19], "F 127": [-0.01, 0.97, 0.41], "F 128": [-0.55, -0.1, 1.44]}}, "run_times": ["r²SCAN relaxation in VASP (129 atoms): 1,247 s on 32 vCPUs (AMD EPYC).", "single point in VASP (r²SCAN), 8 runs (127 to 129 atoms): 66 to 1,384 s each on 32 vCPUs (AMD EPYC, Intel Xeon).", "single points of a free atom or molecule in VASP, in several spin states (r²SCAN), 5 runs (1 to 2 atoms): 25 to 89 s each on 16 vCPUs (AMD EPYC, Intel Xeon).", "a leg of a r²SCAN trajectory in VASP, 15 runs (129 atoms): 2,256 to 5,538 s each on 32 vCPUs (AMD EPYC, Intel Xeon).", "single points in VASP (r²SCAN, r²SCAN+rVV10, PBEsol, RPBE), 2 runs (128 to 129 atoms): 241 to 1,207 s each on 32 vCPUs (AMD EPYC, Intel Xeon).", "single points of a free atom or molecule in VASP, in several spin states (r²SCAN, r²SCAN+rVV10, PBEsol, RPBE) (1 atoms): 69 s on 16 vCPUs (AMD EPYC).", "r²SCAN single point in VASP, with Bader's charges by critic2 (129 atoms): 238 s on 32 vCPUs (AMD EPYC).", "single points in VASP (r²SCAN, HSE06), 2 runs (128 to 129 atoms): 1,288 to 5,689 s each on 32 vCPUs (AMD EPYC, Intel Xeon).", "single points of a free atom or molecule in VASP, in several spin states (r²SCAN, HSE06) (1 atoms): 53 s on 16 vCPUs (AMD EPYC)."]}